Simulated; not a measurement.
{"formula": "ZnGeAs2", "space_group": "I-42d", "property": "core-level binding energy in X-ray photoemission", "of": {"line": "Zn 2p3/2"}, "method": {"name": "HSE06 without the valence electrons' spin–orbit coupling, with a core electron taken out of one atom in a supercell of 64 atoms, and the valence electrons relaxed (ΔSCF)", "program": "dft", "known_error": "In our tests without moments, this calculation in HSE06 put 15 measured lines of elements past Ti too low by 0.4 to 2.8 eV, so only differences between one element's crystals should be set against measurements."}, "notes": ["The hole leaves the supercell charged. The DFT code adds 0.14 eV for its periodic images, with the electrons' permittivity of 13.3 to 13.9 that it gives in r²SCAN.", "Counted from the valence band's top, an energy tells as much of that top as of the atom's charge, and a spectrum that is counted from the Fermi level would lie higher.", "The energies are the calculation's own, with no measured line to set their scale. In the supercell, the DFT code's search for a lower state of the electrons was off. Satellites, vibrations and surfaces are left out."], "caution": "The crystal's structure or ground state is in some doubt; see the notes after the results.", "values": {"binding_energy_from_the_valence_band_top_eV": 1018.63, "counted_from": "the valence band's top"}, "structure": {"cell": {"a": 5.673, "c": 11.199}, "sites": [["Zn", "4a", 0, 0, 0], ["Ge", "4b", 0, 0, 0.5], ["As", "8d", 0.2511, 0.25, 0.125]], "relaxed_in": "r²SCAN", "starting_structure": "a measured one from the Crystallography Open Database"}, "ground_state": {"method": "r²SCAN", "program": "dft", "energy_above_hull_meV_per_atom": 0, "magnetic_order": "none"}, "notes_on_the_results": {"notes": ["The same calculation in plain r²SCAN gives 1024.17 eV. Part of that difference is the core's own, and alike in all of the element's crystals.", "The remaining notes are on the crystal's structure and ground state.", "Only estimates put some other structures of this formula higher, so one may still be lower. They rest partly on a stored DFT result in the DFT code's r²SCAN+rVV10, shifted by a fit to the scale of the DFT code's r²SCAN, and partly on a structure that a learned potential relaxed, and DFT didn't.", "At its size, the gap in r²SCAN is typically 20 to 40% too narrow, by our tests, and can be under half the real one."]}, "run_times": {"this_property": ["HSE06 single point (8 atoms, 72 k-points): 21 s on 16 vCPUs (AMD EPYC).", "r²SCAN DFPT permittivity and Born charges with their ground state (8 atoms, 200 k-points, further k-points of its own for the field's response): 65 s on 16 vCPUs (AMD EPYC).", "pydefect, image-charge correction: 2 s on 4 vCPUs (AMD EPYC).", "HSE06 ΔSCF core-level binding energy from a ground state and a spin-polarised core-hole run (64 atoms, 9 k-points): 39 min on 32 vCPUs (AMD EPYC).", "r²SCAN single point (8 atoms, 72 k-points): 6 s on 4 vCPUs (AMD EPYC).", "r²SCAN ΔSCF core-level binding energy from a ground state and a spin-polarised core-hole run (64 atoms, 9 k-points): 2.6 min on 16 vCPUs (AMD EPYC).", "Together these used 22 vCPU-hours."]}}